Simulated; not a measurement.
{"material": "amorphous Ge₃₇Te₄₈Se₁₅", "family": "selector and phase-change alloys", "design": {"base": "Te", "second": "Se", "second_percent": 15, "third": "Ge", "third_percent": 37, "fourth": null, "fourth_percent": 0}, "nominal_atomic_percent": {"Ge": 37.0, "Se": 15.0, "Te": 48.0}, "method": "A learned potential (a NEP) cooled 6 melts of about 100 atoms (starting temperature 1200 K) at 0.7 K/ps, under 0.3 GPa, and another, PET-MAD, annealed them. r²SCAN+rVV10 then relaxed each glass's atoms and volume at 0 K. The melts were cooled under a load, which was chosen to bring six trial glasses near their measured densities. So fast a quench leaves more disorder than a real glass has, and the composition may really crystallise or unmix. The cells were relaxed in r²SCAN+rVV10 at one k-point, without spin, first by VASP and then more tightly by our DFT code, which moved a cell's atoms by up to 1.19 Å. The density, the neighbours, the spectrum and HSE06's levels are our DFT code's, of the cells as it left them. The moduli, the formation energy and any dielectric constant are VASP's, of the cells as VASP had left them. A cell counts as relaxed if no force is over 0.15 eV/Å. A learned potential proposes how the ions follow a strain or a field, and directions in which it slides are pinned. That can leave one cell's modulus a fifth too high. The moduli are Voigt's averages, an upper bound. Neighbours are counted within 0.4 Å of the sum of their covalent radii but not across four-membered rings, and their means are over the atoms. The mean bond length averages each kind of bond's median. The formation energy is from the elements' crystals and molecules, whose runs had their own cutoff and k-meshes, with no correction. The electrons' responses are plain r²SCAN's. The spectrum is our DFT code's, of independent electrons on a 2×2×2 mesh, with the empty bands raised by HSE06's shift. Tauc's line is fitted where α is 100,000 to 400,000 per cm. The index is at 1550 nm, from that spectrum alone. The index leaves out the defects' absorption, below the Tauc gap or under 0.25 eV in r²SCAN. A nearly gapless cell's index can be a fifth from the others'. In plain r²SCAN the mean gap of the cells is 0.51 eV at Γ, but 0.39 eV on the spectrum's mesh, so a gap at Γ can overstate a cell's band gap.", "check_against_measurements": {"summary": "Against measurements on chalcogenide films and glasses, this method's mean error, and its root-mean-square error in a change, were: density 3% low and 4% (32 cases, and 1 with no value); Young's modulus 14% low and 20% (32 cases); index 7% high and 11% (18 cases); dielectric constant κ 4% high and 24% (8 cases, and 2 with no value); Tauc gap 22% low and 29% (27 cases). Over amorphous materials of all sorts, they were 1% high and 2% for 50 bond lengths, and 1% high and 13% for 53 coordination numbers. Between like materials the Tauc gap did no better than predicting no change. There were too few cases to judge dielectric constant κ. No formation energy or thermal conductivity was compared. The check didn't have our DFT code's relaxation, spectra and levels, so the errors with those are untested.", "properties": {"density": {"bar": "met", "least_change_taken_as_resolved": "10%"}, "Young's modulus": {"bar": "missed, with an error in a change of 20%, against a bar of 13% and 44% for predicting no change", "least_change_taken_as_resolved": "22%"}, "refractive index": {"bar": "missed, with an error in a change of 11%, against a bar of 3.5% and 22% for predicting no change", "least_change_taken_as_resolved": "13%"}, "mean bond length": {"bar": "missed, with an error in a change of 2.7% among films, against a bar of 2% and 22% for predicting no change", "least_change_taken_as_resolved": "4%"}, "mean coordination number": {"bar": "missed, with an error in a change of 13% (15% among films), against a bar of 10% and 69% for predicting no change", "least_change_taken_as_resolved": "17%"}}, "failed": {"Tauc gap, between like materials": "an error in a change of 29%, against a bar of 9% and 24% for predicting no change"}}, "density_g_per_cm3": {"mean": 5.232, "standard_error": 0.03, "cells": 6}, "youngs_modulus_gpa": null, "refractive_index": {"mean": 4.119, "standard_error": 0.104, "cells": 6}, "tauc_gap_ev": {"mean": 0.565, "standard_error": 0.066, "cells": 6}, "mean_coordination": {"mean": 2.76, "standard_error": 0.007, "cells": 6}, "mean_bond_length_angstrom": {"mean": 2.597, "standard_error": 0.006, "cells": 6}, "formation_energy_ev_per_atom": {"mean": -0.003, "standard_error": 0.003, "cells": 6}, "reuss_lower_bound_on_youngs_modulus_gpa": null, "neighbours": {"Ge": {"Ge": {"number": 0.369, "median_distance_angstrom": 2.541}, "Se": {"number": 0.865, "median_distance_angstrom": 2.414}, "Te": {"number": 2.414, "median_distance_angstrom": 2.644}}, "Se": {"Ge": {"number": 2.133, "median_distance_angstrom": 2.414}, "Te": {"number": 0.033, "median_distance_angstrom": 2.803}}, "Te": {"Ge": {"number": 1.861, "median_distance_angstrom": 2.644}, "Te": {"number": 0.389, "median_distance_angstrom": 2.811}}}, "spectrum": {"note": "Near and below the gap it includes the defect states that so fast a quench leaves. There one cell's transition can dominate, and so coarse a mesh can exaggerate it. Points that those lowest transitions dominate are left out.", "photon_energy_ev": [0.1, 1.1, 1.6, 2.1, 2.6, 3.1, 3.6], "epsilon_2": [0.0, 5.825, 9.593, 11.192, 11.587, 11.797, 12.248]}, "each_cells_hse06_gap_between_levels_at_gamma_ev": [0.753, 0.89, 0.593, 0.623, 0.617, 1.083], "hse06_shift_of_the_spectrum_ev": 0.323, "each_cells_refractive_index": [4.224, 3.805, 4.288, 4.347, 4.272, 3.78], "notes_on_the_results": {"why_null": "Values of youngs_modulus_gpa and reuss_lower_bound_on_youngs_modulus_gpa that aren't known to be sound are left out.", "remarks": ["Cell 2 gave no response to a field. As VASP had left it, its electrons didn't converge along every axis, and its response is left out.", "Cell 3 gave no response to a field. As VASP had left it, its ε∞ was very uneven or far too large, as a level in the gap can make it, and is left out.", "Cell 4 gave no response to a field. As VASP had left it, its ε∞ was very uneven or far too large, as a level in the gap can make it, and is left out.", "HSE06's highest filled and lowest empty levels at Γ may be a defect's.", "HSE06's shift is how much further apart it puts the six levels on each side of the gap, on average, than r²SCAN does.", "Tauc's line is fitted to the cells' mean r²SCAN spectrum of independent electrons, raised by HSE06's shift, where α is 100,000 to 400,000 cm⁻¹.", "The cells that have a spectrum have a mean density of 5.232 g/cm³.", "These cells' mean spectrum absorbs at the index's wavelength (α is about 30,000 cm⁻¹), so that figure is the real part."]}, "run_times": ["melt and quench on a learned NEP in LAMMPS, and an anneal on PET-MAD-S 1.6, 6 runs (100 atoms): 685 to 817 s each on 4 vCPUs (Intel Xeon).", "r²SCAN+rVV10 relaxation in our DFT code, 6 runs (100 atoms): 100 to 595 s each on 8 vCPUs (AMD EPYC, Intel Xeon).", "r²SCAN optical spectrum and HSE06 levels in our DFT code, 6 runs (100 atoms): 122 to 258 s each on 16 vCPUs (AMD EPYC)."]}